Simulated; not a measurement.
{"formula": "ZnSn2F6", "space_group": "P2_1/c", "property": "large polarons", "method": {"name": "r²SCAN, by Fröhlich's model and Feynman's solution of it, from the band masses, the Born charges and the vibrations at Γ", "program": "dft", "known_error": "In our tests on six simple semiconductors and halides, the electrons' coupling lay within 20% of the value that follows from measurements in five (listed by Devreese, arXiv:cond-mat/0004497) and was half of it in CuCl (whose measured phonon we took from memory), and holes, edges of d or f bands and compounds of Pb, Bi or Po weren't tested."}, "notes": ["Spin–orbit coupling is left out. Where an edge is made of the levels of Sn, other than s levels, it can change that carrier's mass severalfold, and the other values change with the mass.", "Masses are in electron masses, at the polar phonons' energy from each band edge, and α is the Fröhlich coupling. The model leaves out short-range forces, which can trap a carrier whatever its α.", "Here k is in the reciprocal vectors of the cell that is given.", "The remaining notes are on the crystal's structure and ground state.", "The gap of a halide in r²SCAN is typically 25 to 35% too narrow, by our tests."], "values": {"electron_frohlich_coupling": 6.5, "electron_polaron_binding_meV": null, "electron_polaron_mass_m_e": null, "hole_frohlich_coupling": 8.61, "hole_polaron_binding_meV": null, "hole_polaron_mass_m_e": null, "mean_longitudinal_polar_phonon_meV": 33}, "structure": {"cell": {"a": 5.561, "b": 7.785, "c": 9.165, "beta": 124.12}, "sites": [["Zn", "2a", 0, 0, 0], ["Sn", "4e", 0.2749, 0.1281, 0.7435], ["F", "4e", 0.1853, 0.11, 0.2384], ["F", "4e", 0.2889, 0.6965, 0.6062], ["F", "4e", 0.2969, 0.1322, 0.9807]], "relaxed_in": "r²SCAN", "starting_structure": "a calculated one from the Alexandria database"}, "ground_state": {"method": "r²SCAN", "program": "dft", "energy_above_hull_meV_per_atom": 22, "magnetic_order": "none"}, "notes_on_the_results": {"notes": ["ε∞ is 2.61 and ε₀ is 7.63, and 1/ε∞ − 1/ε₀, as a mean over directions, is 0.249. The longitudinal polar modes that screen most lie between 7 and 60 meV. One mean stands for them only roughly.", "Electrons, at the zone-boundary point k = (0.5, 0.5, −0.5): the conductivity mass is 1.4, and α uses ⟨√m⟩² = 1.4, over 2 bands. Summed over the polar modes, α is 6.50, and with a mean phonon of 33 meV the length √(ħ/2mω) is 8.9 Å. The polaron is bound by 247 meV, and its mass is 22. The bands' mixing, which is left out, would make the polaron heavier. By direction and band, the masses run from about 0.83 to 3.2 or more, so one mass stands for them only roughly. The polaron's binding and mass count as no value, since so strongly coupled a carrier may well trap itself and hop, which a large polaron's model doesn't describe.", "Holes, at the zone-boundary point k = (0, 0.5, 0): the conductivity mass is 2.0, and α uses ⟨√m⟩² = 2.4, over 2 bands. Summed over the polar modes, α is 8.61, and with a mean phonon of 33 meV the length √(ħ/2mω) is 7.0 Å. The polaron is bound by 352 meV, and its mass is 300. With the band's anisotropy, the coupling is taken to add to the polaron's mass as α = 10.63 would in a round band. The bands' mixing, which is left out, would make the polaron heavier. By direction and band, the masses run from about 0.77 to 6.5 or more, so one mass stands for them only roughly. The polaron's binding and mass count as no value, since so strongly coupled a carrier may well trap itself and hop, which a large polaron's model doesn't describe."]}, "run_times": {"this_property": ["r²SCAN DFPT Γ-point phonons, permittivity and Born charges with their ground state (18 atoms, 36 k-points, further k-points of its own for the field's response): 37 s on 16 vCPUs (AMD EPYC).", "r²SCAN single point with band energies, 2 runs (18 atoms, 36 k-points, bands at 105 k-points): 15 s each on 16 vCPUs (AMD EPYC).", "Together these used 18 vCPU-minutes."]}}